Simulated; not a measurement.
{"material": "amorphous SiO₂/largely crystalline HfO₂ with an oxide layer of 75% B and 25% Tm", "family": "dipole layers between amorphous silica and largely crystalline hafnia", "design": {"dopant": "Tm", "codopant": "B", "share": 75}, "added_cations_1e14_per_cm2": {"B": 5.44, "Tm": 1.81}, "method": "Learned potentials made this structure. NEP89 quenched the two films, and PET-MAD relaxed them, and then, with every mass set to 25 u, melted the middle of the stack at 5000 K, held it at 3200 K for 4.5 ps, cooled it to 1400 K in 9 ps and then to 100 K, and relaxed it. r²SCAN in our DFT code at 500 eV (PAW, Γ point, dipole correction) then relaxed it for up to 12 steps, towards 0.12 eV/Å. Atoms tagged 0 stayed where the potentials put them, and those tagged 2 moved as one body. The undoped stacks' and crystalline oxides' values were calculated beforehand in our DFT code, with the same PAW files. A threshold shift is the vacuum step of a blank, which is the same stack with a layer of HfO₂, less this stack's. The learned potential is poor for open 4f shells, so it melted Lu in place of Tm, and only the DFT relaxation tells the two apart. There Tm is trivalent, with its 4f electrons held in the core, so their levels are left out of the gap.", "check_against_measurements": "This method missed its check: for six elements, differences between mean shifts were 0.32 V off, where 0.25 was allowed and predicting no change gives 0.44. That supports a large change's direction, and not its size. The other quantities are unchecked. No measured shift was compared for B. No measured shift was compared for Tm.", "limits": "There is no silicon channel, gate metal or fixed charge, and the layer was put at the interface by hand. The potentials have no explicit long-range electrostatics. PET-MAD's energies favour large dipoles more than r²SCAN's do, so it probably exaggerates differences between layers. The slab's free faces can set its gap. The melt's height is fixed by an assumed volume for each oxide, which the added thickness mostly repeats.", "note": "This is one small glass. Its step scatters from glass to glass by 0.6 to 1.2 V, depending on the layer, so only the mean of many is a prediction. A state's shares are as our DFT code divides it among the atoms, and another division would give other shares.", "caution": "Some of these results are doubtful; see the notes after them.", "zero_of_the_shifts": "The blank only adds HfO₂ to HfO₂, which should shift nothing, yet its vacuum step lies 0.26 ± 0.05 V from that of the stack with no layer, for an unknown cause. So the zero of these shifts is unsure by about that much, and those from the blank were mostly more negative than the measured ones. This layer's mean shift is negative from the blank and positive from the stack with no layer, so the calculation doesn't show which way it moves a threshold.", "threshold_shift_of_all_cells_V": {"mean": -0.228, "standard_error": 0.086, "cells": 127, "mean_from_the_stack_with_no_layer": 0.036}, "r2SCAN": {"vacuum_step_hafnia_less_silica_eV": -2.213, "slab_gap_eV": 3.769, "highest_filled_state_shares": {"Si": 0.03, "O": 0.95, "Hf": 0.0, "B": 0.0, "Tm": 0.02}, "lowest_empty_state_shares": {"Si": 0.0, "O": 0.39, "Hf": 0.61, "B": 0.0, "Tm": 0.0}, "threshold_shift_V": 0.795, "largest_force_left_eV_per_angstrom": 0.113, "dopants": {"B": {"effective_coordination_number": 2.96, "oxygen_bond_angstrom": 1.367, "share_of_its_oxygens_on_Si": 0.43, "share_of_its_oxygens_on_Hf": 0.29}, "Tm": {"effective_coordination_number": 4.7, "oxygen_bond_angstrom": 2.186, "share_of_its_oxygens_on_Si": 0.55, "share_of_its_oxygens_on_Hf": 0.36}}, "Si_O_Si_bridges": 41, "oxygens_on_one_Si": 14, "O_O_bonds": 0}, "structure_from_the_learned_potentials": {"cell_angstrom": [10.5, 10.5, 29.0], "elements": "Si O O Si Si Si Si O O Si Si O Si O O O O O O Si O O Si O O O O Si O Si O Si O O O O O O Si O O O Si O Si O Si Si O Si O Si Si O O Si O O O O O O O Si O Si O O O O O O O O O Hf Hf Hf O O O Hf O Hf O Hf O Hf Hf Hf O O O Hf O O Hf Hf O O Hf Hf O O O Hf O O Hf O O Hf O O O O O Hf Hf O O Hf O O Hf O O Hf Hf O O O O O O O O O O O Hf O O O O B B Tm B O O Tm O O O O O O O B O B O B", "tags": "00011000001101010111011001100101111101110100111110001101111001001010101012121222221222212211211211212121112211121121212211221222211121121121112211111111111111111111", "positions_angstrom": [[0.76, 0.581, 6.016], [4.452, 4.374, 8.182], [8.65, 3.185, 6.905], [0.614, 1.827, 15.318], [9.787, 4.799, 10.663], [4.683, 7.5, 6.716], [5.706, 1.906, 6.109], [0.191, 9.733, 6.723], [2.17, 0.05, 5.364], [8.631, 1.666, 6.316], [6.203, 6.88, 10.749], [4.668, 7.368, 10.431], [9.533, 9.768, 7.866], [10.158, 6.564, 13.393], [4.379, 6.017, 6.103], [9.791, 1.289, 16.108], [1.183, 1.844, 6.942], [0.978, 0.137, 11.386], [8.666, 3.926, 11.428], [6.59, 1.494, 12.976], [5.341, 3.475, 5.844], [5.12, 9.817, 9.481], [7.22, 4.181, 12.083], [3.704, 10.429, 7.619], [3.813, 7.754, 8.072], [2.991, 0.049, 13.082], [9.402, 6.364, 10.967], [9.352, 4.511, 7.509], [2.787, 3.875, 6.205], [2.208, 3.985, 11.846], [4.206, 8.718, 5.725], [6.918, 4.676, 15.125], [10.427, 9.69, 9.249], [7.511, 4.475, 13.65], [6.564, 6.232, 15.316], [6.136, 0.109, 12.242], [7.197, 1.58, 5.566], [6.667, 7.984, 11.842], [3.573, 3.434, 9.282], [6.367, 5.389, 11.383], [8.646, 0.603, 7.559], [0.782, 4.47, 11.198], [1.56, 3.396, 7.153], [2.054, 3.38, 8.698], [4.034, 8.529, 9.482], [2.065, 2.389, 12.235], [10.0, 7.468, 12.034], [1.676, 0.896, 12.612], [2.603, 9.162, 9.904], [7.62, 7.162, 7.864], [9.89, 1.242, 5.323], [4.726, 0.668, 8.649], [6.094, 9.109, 12.853], [3.144, 0.612, 18.898], [8.622, 8.436, 7.861], [1.055, 9.353, 10.389], [7.067, 6.901, 9.368], [4.043, 1.867, 9.541], [6.404, 2.776, 11.98], [9.582, 4.357, 9.105], [0.354, 4.46, 6.874], [0.811, 7.975, 11.195], [4.675, 0.869, 5.389], [4.265, 4.461, 6.558], [0.575, 0.928, 13.886], [3.661, 10.243, 5.994], [3.403, 4.118, 10.727], [8.454, 5.859, 7.28], [2.653, 4.768, 13.157], [5.608, 1.663, 7.726], [8.049, 1.304, 13.564], [6.298, 7.531, 6.977], [0.143, 5.059, 20.065], [6.542, 1.547, 23.675], [6.413, 8.539, 20.147], [5.104, 1.546, 22.149], [1.662, 10.1, 19.639], [10.36, 5.041, 22.145], [6.216, 10.295, 21.862], [8.987, 5.04, 23.613], [3.69, 6.801, 21.669], [10.354, 1.545, 22.146], [5.422, 3.966, 15.147], [5.102, 8.547, 22.155], [3.688, 10.299, 21.666], [7.69, 10.294, 23.247], [8.949, 3.286, 21.662], [1.306, 6.758, 19.687], [7.692, 6.794, 23.247], [7.693, 3.291, 23.245], [7.844, 4.167, 16.349], [5.29, 10.217, 18.4], [3.731, 8.551, 23.627], [9.196, 5.077, 17.486], [5.495, 5.005, 20.11], [8.942, 6.796, 21.662], [9.673, 8.529, 17.798], [6.791, 10.453, 19.643], [1.29, 8.546, 23.674], [7.92, 4.963, 19.096], [2.44, 6.796, 23.251], [6.689, 3.293, 19.596], [6.225, 3.294, 21.854], [8.455, 9.998, 18.491], [3.413, 5.906, 16.772], [1.301, 3.501, 19.42], [0.976, 3.293, 21.854], [6.548, 5.042, 23.675], [9.673, 1.284, 18.136], [4.186, 0.988, 16.8], [2.594, 3.442, 17.945], [2.441, 3.293, 23.248], [5.337, 8.585, 16.356], [7.945, 7.28, 17.853], [0.969, 6.795, 21.861], [2.361, 8.438, 16.119], [0.967, 10.297, 21.86], [6.738, 6.657, 19.547], [2.437, 10.297, 23.251], [8.983, 8.546, 23.617], [5.183, 6.674, 18.366], [3.833, 7.833, 17.324], [3.732, 1.546, 23.623], [3.698, 3.292, 21.665], [4.11, 4.772, 18.345], [6.217, 6.796, 21.863], [1.296, 5.043, 23.674], [10.354, 8.546, 22.147], [5.108, 5.043, 22.15], [2.63, 8.294, 19.02], [8.003, 1.835, 19.077], [0.208, 8.525, 20.053], [8.939, 10.296, 21.66], [2.62, 5.227, 19.686], [0.527, 1.522, 19.842], [6.543, 8.545, 23.677], [0.486, 10.128, 18.027], [0.144, 6.709, 18.042], [1.29, 1.549, 23.675], [5.683, 1.582, 20.164], [7.094, 7.966, 15.911], [3.574, 2.614, 15.255], [3.736, 5.044, 23.619], [8.982, 1.54, 23.62], [7.052, 9.066, 14.183], [10.438, 6.39, 14.7], [3.291, 9.247, 13.381], [9.093, 10.131, 14.09], [4.217, 0.48, 18.068], [5.503, 1.738, 14.197], [0.783, 3.391, 15.153], [2.46, 4.624, 15.172], [2.279, 8.373, 13.756], [9.06, 8.869, 15.95], [9.292, 8.816, 12.514], [1.896, 1.197, 16.144], [4.554, 8.76, 13.276], [9.594, 6.001, 15.664], [5.516, 3.422, 18.075], [4.925, 2.742, 14.856], [1.304, 6.614, 15.069], [3.182, 1.586, 16.124], [10.248, 3.379, 18.043], [1.999, 7.842, 14.975]]}, "structure_after_r2SCAN": {"cell_angstrom": [10.5, 10.5, 29.0], "elements": "Si O O Si Si Si Si O O Si Si O Si O O O O O O Si O O Si O O O O Si O Si O Si O O O O O O Si O O O Si O Si O Si Si O Si O Si Si O O Si O O O O O O O Si O Si O O O O O O O O O Hf Hf Hf O O O Hf O Hf O Hf O Hf Hf Hf O O O Hf O O Hf Hf O O Hf Hf O O O Hf O O Hf O O Hf O O O O O Hf Hf O O Hf O O Hf O O Hf Hf O O O O O O O O O O O Hf O O O O B B Tm B O O Tm O O O O O O O B O B O B", "tags": "00011000001101010111011001100101111101110100111110001101111001001010101012121222221222212211211211212121112211121121212211221222211121121121112211111111111111111111", "positions_angstrom": [[0.76, 0.581, 6.016], [4.452, 4.374, 8.182], [8.65, 3.185, 6.905], [0.519, 1.98, 15.175], [9.782, 4.838, 10.639], [4.683, 7.5, 6.716], [5.706, 1.906, 6.109], [0.191, 9.733, 6.723], [2.17, 0.05, 5.364], [8.631, 1.666, 6.316], [6.163, 6.908, 10.717], [4.626, 7.391, 10.432], [9.533, 9.768, 7.866], [10.158, 6.695, 13.307], [4.379, 6.017, 6.103], [9.691, 1.389, 15.93], [1.183, 1.844, 6.942], [0.998, 0.195, 11.339], [8.654, 3.98, 11.407], [6.52, 1.553, 12.829], [5.341, 3.475, 5.844], [5.133, 9.816, 9.47], [7.18, 4.19, 11.995], [3.704, 10.429, 7.619], [3.813, 7.754, 8.072], [2.983, 0.138, 13.06], [9.392, 6.409, 10.894], [9.352, 4.511, 7.509], [2.787, 3.875, 6.205], [2.212, 4.077, 11.817], [4.206, 8.718, 5.725], [6.814, 4.716, 15.009], [10.416, 9.741, 9.244], [7.43, 4.381, 13.581], [6.504, 6.285, 15.089], [6.044, 0.159, 12.131], [7.197, 1.58, 5.566], [6.638, 8.026, 11.792], [3.574, 3.442, 9.276], [6.335, 5.428, 11.365], [8.646, 0.603, 7.559], [0.773, 4.538, 11.189], [1.56, 3.396, 7.153], [2.054, 3.38, 8.698], [4.025, 8.552, 9.462], [2.096, 2.475, 12.174], [9.987, 7.543, 11.916], [1.693, 0.989, 12.536], [2.611, 9.223, 9.872], [7.62, 7.162, 7.864], [9.89, 1.242, 5.323], [4.726, 0.668, 8.649], [6.052, 9.171, 12.762], [2.975, 0.882, 18.781], [8.622, 8.436, 7.861], [1.065, 9.408, 10.343], [7.046, 6.915, 9.359], [4.039, 1.874, 9.54], [6.356, 2.803, 11.8], [9.582, 4.357, 9.105], [0.354, 4.46, 6.874], [0.825, 8.016, 11.122], [4.675, 0.869, 5.389], [4.265, 4.461, 6.558], [0.552, 1.063, 13.768], [3.661, 10.243, 5.994], [3.407, 4.184, 10.7], [8.454, 5.859, 7.28], [2.629, 4.868, 13.138], [5.608, 1.663, 7.726], [7.989, 1.368, 13.395], [6.298, 7.531, 6.977], [0.12, 5.113, 19.837], [6.488, 1.594, 23.454], [6.441, 8.596, 19.943], [5.05, 1.592, 21.928], [1.576, 10.182, 19.461], [10.306, 5.088, 21.924], [6.162, 10.341, 21.641], [8.933, 5.087, 23.392], [3.636, 6.848, 21.448], [10.3, 1.592, 21.925], [5.307, 4.031, 15.081], [5.048, 8.594, 21.934], [3.634, 10.346, 21.446], [7.636, 10.341, 23.026], [8.895, 3.332, 21.44], [1.318, 6.826, 19.481], [7.638, 6.84, 23.026], [7.639, 3.337, 23.024], [7.748, 4.272, 16.257], [4.953, 10.137, 18.313], [3.677, 8.598, 23.406], [9.144, 5.165, 17.337], [5.456, 5.064, 19.911], [8.888, 6.842, 21.441], [9.656, 8.58, 17.644], [6.656, 10.482, 19.355], [1.236, 8.593, 23.453], [7.884, 4.976, 18.964], [2.386, 6.842, 23.03], [6.595, 3.334, 19.363], [6.171, 3.341, 21.633], [8.362, 10.026, 18.276], [3.455, 6.135, 16.64], [1.258, 3.566, 19.16], [0.922, 3.34, 21.633], [6.494, 5.088, 23.454], [9.578, 1.344, 17.943], [4.063, 1.062, 16.679], [2.481, 3.705, 17.598], [2.387, 3.34, 23.027], [5.568, 8.67, 16.295], [7.977, 7.256, 17.697], [0.915, 6.842, 21.64], [2.509, 8.584, 15.966], [0.913, 10.343, 21.64], [6.752, 6.693, 19.39], [2.383, 10.343, 23.03], [8.929, 8.592, 23.396], [5.166, 6.801, 18.273], [3.966, 8.084, 17.222], [3.678, 1.593, 23.402], [3.644, 3.339, 21.444], [4.075, 4.937, 18.152], [6.163, 6.843, 21.642], [1.242, 5.09, 23.453], [10.3, 8.593, 21.926], [5.054, 5.09, 21.929], [2.592, 8.429, 18.883], [7.861, 1.857, 18.81], [0.143, 8.566, 19.844], [8.885, 10.343, 21.439], [2.598, 5.263, 19.523], [0.411, 1.592, 19.664], [6.489, 8.591, 23.456], [0.42, 10.207, 17.847], [0.171, 6.765, 17.855], [1.236, 1.596, 23.454], [5.582, 1.612, 19.925], [7.215, 7.959, 15.677], [3.477, 2.659, 15.076], [3.682, 5.091, 23.398], [8.928, 1.587, 23.399], [7.071, 9.159, 14.049], [10.391, 6.548, 14.618], [3.267, 9.325, 13.314], [9.095, 10.235, 13.921], [4.014, 0.589, 17.958], [5.455, 1.84, 14.059], [0.665, 3.546, 15.031], [2.408, 4.744, 15.174], [2.228, 8.453, 13.641], [9.126, 8.93, 15.784], [9.268, 8.898, 12.348], [1.773, 1.362, 16.058], [4.528, 8.819, 13.246], [9.472, 6.166, 15.533], [5.399, 3.501, 17.878], [4.833, 2.815, 14.713], [1.226, 6.792, 15.074], [3.075, 1.688, 15.982], [10.181, 3.421, 17.862], [2.0, 7.963, 14.885]]}, "notes_on_the_results": {"known_limit": "Where our DFT code holds a lanthanide's 4f shell in the core, it uses pslibrary's PAW files with an added f projector. That projector was set by agreement with VASP, so a repeat in VASP isn't wholly independent. "}, "run_times": ["melt and quench of 2 cells with the learned potential PET-MAD, 64 runs (164 atoms): 2,099 to 4,952 s each on 4 vCPUs (AMD EPYC, Intel Xeon).", "r²SCAN relaxation in our DFT code, 128 runs (164 atoms): 104 to 811 s each on 16 vCPUs (AMD EPYC, Intel Xeon).", "HSE06 single point in our DFT code, 4 runs (164 atoms): 453 to 1,046 s each on 16 vCPUs (AMD EPYC, Intel Xeon)."]}